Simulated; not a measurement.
{"formula": "Ag2B2SeS3", "space_group": "C2", "property": "refractive index and optical absorption", "method": {"name": "r²SCAN by independent particles, moved to HSE06's gap, without excitons, local fields, phonons or spin–orbit coupling", "program": "dft", "known_error": "In our tests on 54 crystals with direct gaps over 1.2 eV, it missed the refractive index measured below the gap by 3% on average, while Abbe numbers were about a quarter too high, and absorption near the edge was often only half the measured."}, "notes": ["The onsets share the error of HSE06's gap. In our tests on 80 compounds of Cu or Ag, HSE06 missed the measured gap by 0.35 eV on average, and was usually too narrow.", "The remaining notes are on the crystal's structure and ground state.", "r²SCAN puts Cu's and Ag's filled d levels too high, so such a compound's gap is typically 0.6 to 1.1 eV too narrow, and can close."], "values": {"refractive_index_at_long_wavelengths": 2.67, "electronic_permittivity": 7.11, "refractive_index_at_589_nm": 2.83, "refractive_index_at_589_nm_by_polarisation": {"at 6° from a": 2.71, "along b": 2.82, "nearly perpendicular to the ab plane": 2.94}, "birefringence_at_long_wavelengths": 0.187, "birefringence_at_589_nm": 0.231, "abbe_number": 13, "onset_of_direct_absorption_at_1_per_μm_eV": 3.31, "onset_above_band_gap_eV": 0.57, "onset_of_direct_absorption_at_10_per_μm_eV": 3.66, "direct_absorption_at_589_nm_per_μm": 0, "efficiency_of_an_ideal_solar_cell_0.5_μm_thick_by_direct_absorption_percent": 2.1}, "structure": {"cell": {"a": 10.075, "b": 5.472, "c": 5.699, "beta": 121.21}, "sites": [["Ag", "4c", 0.1391, 0, 0.8991], ["B", "4c", 0.1289, 0.463, 0.3893], ["Se", "2a", 0, 0.6348, 0], ["S", "2b", 0, 0.296, 0.5], ["S", "4c", 0.2593, 0.2235, 0.3529]], "relaxed_in": "r²SCAN", "starting_structure": "a guess, made by putting other elements into a known structure and scaling its cell"}, "ground_state": {"method": "r²SCAN", "program": "dft", "energy_above_hull_meV_per_atom": 83, "magnetic_order": "none"}, "notes_on_the_results": {"notes": ["Every transition is moved up by 0.55 eV, which makes the least direct gap 2.90 eV, as in HSE06. The band gap in HSE06 is 2.74 eV, and without phonons nothing is absorbed between the two.", "The transition across r²SCAN's least direct gap, at Γ, is weak: its Kane energy 2|p|²/m is 0.08 eV, as a mean over polarisations. The first transition at that point whose mean Kane energy is 1 eV or more lies 0.63 eV higher.", "Direct absorption that is under 1 per μm, but can still matter in a thick piece, begins at the least direct gap of 2.90 eV.", "Some polarisation reaches 1 per μm at 3.19 eV, and at 3.42 eV all of them do, a spread of 0.23 eV. The first polarisation lies at 11° from c and the last perpendicular to the bc plane, 81° apart.", "Up to 10 eV, the mean ε₂, smoothed, has a peak of 11 at 5.2 eV.", "Sunlight (AM1.5G) offers 3.6 mA/cm² above the band gap of 2.74 eV, of which a film 500 nm thick on a mirror, with no reflection at its front, absorbs 1.0 by direct transitions. With only the radiative loss of a perfect absorber with that gap, a film's efficiency would be 2.1%."]}, "run_times": {"this_property": ["HSE06 single point with band energies (8 atoms, 75 k-points, bands at 6 k-points): 14 s on 16 vCPUs (AMD EPYC).", "r²SCAN single point with independent-particle optics, 2 runs (8 atoms, 5×5×5 k-mesh): 13 s (1 k-point for the optics, 13 empty bands) and 3.7 min (28 empty bands) on 4 vCPUs (AMD EPYC).", "Together these used 19 vCPU-minutes."]}}